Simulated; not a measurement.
{"formula": "Mo4Fe2N", "space_group": "Fd-3m", "property": "relaxed structure and formation energy", "method": {"name": "r²SCAN", "program": "dft", "known_error": "On magnetic metals in our tests, it missed measured formation enthalpies by 0.08 eV per atom and volumes by 2% on average. Its competing phases and elements may have used any of our builds. Put on one zero, their energies agreed within 0.13 meV per atom in nine of ten, but about one magnetic run in fifty ended in another state."}, "notes": ["A learned potential took the relaxation's first steps, and DFT finished it. No distortion of lower symmetry was looked for, except any that an order of spins or orbitals brings, so the crystal may be unstable against one.", "The hull is built from a list of measured and predicted phases of these elements, in the same method. Most of those were relaxed by a learned potential and then loosely by DFT, which in a few left the potential's cell as it was.", "In our tests the cohesive energies of 22 transition metals missed by 0.4 eV per atom on average, and a compound carries its elements' errors in proportion.", "The states at the Fermi level are averaged over about 0.1 eV.", "A label such as Mo1 counts that element's sites, in the structure's order.", "The formation energy is relative to bcc Mo, ferromagnetic bcc Fe and N₂ molecules.", "Our list of phases has no other structure of this formula, so none was compared.", "The relaxed crystal is itself among the listed phases, one from the Materials Project.", "r²SCAN can give a metal moments that are too large, or that the real one lacks, and can choose the wrong order.", "r²SCAN puts the magnetic metals Cr, Fe and Co too low in energy beside many of their compounds, so this crystal's energy above the hull may be too high."], "values": {"formation_energy_eV_per_atom": -0.074, "energy_above_hull_meV_per_atom": 81, "cohesive_energy_eV_per_atom": 5.31, "band_gap_eV": 0.0, "states_at_fermi_level_per_eV_per_atom": 0.72, "unenhanced_sommerfeld_coefficient_mJ_per_K2_per_mol_of_atoms": 1.69, "density_g_per_cm3": 9.39, "volume_Å3_per_atom": 12.88, "magnetic_order": "ferromagnetic", "kind_of_order_is_decided_in_this_method": true, "net_moment_μB_per_formula_unit": 4.26, "dimensions_of_bonding": 3, "is_polar": false, "nearest_neighbours_Å": {"Mo–N": 2.13, "Mo–Fe": 2.45}, "neighbours": {"Mo1": "6 Fe at 2.45 Å and 6 Mo at 2.88 Å [icosahedron]", "Mo2": "2 N at 2.13 Å (139° apart), 4 Fe (2 at 2.67 and 2 at 2.87 Å) and 10 Mo (2 at 2.88, 4 at 2.97 and 4 at 3.06 Å)", "Fe": "9 Mo (3 at 2.45, 3 at 2.67 and 3 at 2.87 Å) and 3 Fe at 2.68 Å [icosahedron]", "N": "6 Mo at 2.13 Å [NMo₆ octahedron]"}, "lowest_mixture_of_other_formulas": [{"formula": "Mo", "share_of_atoms": 0.452}, {"formula": "Fe", "share_of_atoms": 0.286}, {"formula": "Mo5N6", "space_group": "P6_3/mcm", "share_of_atoms": 0.262, "formation_energy_eV_per_atom": -0.595, "structure_is_by_analogy": true}], "energy_above_that_mixture_meV_per_atom": 81}, "structure": {"origin_choice": 2, "cell": {"a": 11.298}, "sites": [["Mo", "16c", 0, 0, 0], ["Mo", "48f", 0.4334, 0.125, 0.125], ["Fe", "32e", 0.2088, 0.2088, 0.2088], ["N", "16d", 0.5, 0.5, 0.5]], "relaxed_in": "r²SCAN", "before_relaxation": {"source": "a calculated one from the Materials Project", "space_group": "Fd-3m", "origin_choice": 2, "cell": {"a": 11.27}, "sites": [["Mo", "16c", 0, 0, 0], ["Mo", "48f", 0.4322, 0.125, 0.125], ["Fe", "32e", 0.2057, 0.2057, 0.2057], ["N", "16d", 0.5, 0.5, 0.5]]}}, "run_times": {"relaxation_and_ground_state": ["The learned potential PET-OMat, first guess at the structure, which DFT may not use (28 atoms): 14 s on 4 vCPUs (Intel Xeon).", "r²SCAN single point (28 atoms, 3×3×3 k-mesh, spin-polarised): 81 s on 4 vCPUs (Intel Xeon).", "r²SCAN single point (28 atoms, 5×5×5 k-mesh, spin-polarised, light settings): 18 s on 16 vCPUs (Intel Xeon).", "r²SCAN relaxation, 3 runs (spin-polarised): from 36 s (28 atoms, 5×5×5 k-mesh, 6 steps) to 2.6 min (56 atoms, 64 k-points, 5 steps) on 16 vCPUs (Intel Xeon), summing to 4.3 min.", "r²SCAN single point (28 atoms, 5×5×5 k-mesh, light settings): 23 s on 4 vCPUs (Intel Xeon).", "r²SCAN single point, 14 runs (spin-polarised): from 19 s (28 atoms, 5×5×5 k-mesh, light settings) to 3.0 min (112 atoms, 32 k-points, light settings) on 16 vCPUs (Intel Xeon), summing to 16 min.", "r²SCAN single point with band energies (28 atoms, 7×7×7 k-mesh, bands at 47 k-points, spin-polarised): 94 s on 16 vCPUs (Intel Xeon).", "Together these used 6.1 vCPU-hours."]}}